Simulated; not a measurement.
{"formula": "C5H12CuIN2S", "space_group": "P-1", "property": "electronic permittivity and Born charges", "method": {"name": "HSE06 perturbation theory, with the ions held, on the structure from r²SCAN+rVV10", "program": "dft", "known_error": "In our tests of HSE06 on 19 crystals without moments, the electronic permittivity was typically 2% from the measured one, and at worst 35% too low, but no tested crystal was molecular or hydrogen-bonded."}, "notes": ["The indices and the reflectance, at normal incidence, hold well below the gap and above the vibrations, and the polarisability is by Clausius and Mossotti's relation. A single permittivity is a mean over directions, and the single index and the reflectance follow from the mean electronic permittivity. The principal indices are listed lowest first, and the birefringence is their spread.", "Tensors have x along a and y in the plane of a and b, and a Born tensor is that of the atom at its site's listed position, with a row for each direction of the field. An element's sites are numbered in the structure's order.", "The structure's stability wasn't tested in HSE06.", "The values leave out spin–orbit coupling.", "The remaining notes are on the crystal's structure and ground state.", "r²SCAN binds monovalent Cu in halides too weakly against divalent Cu and the metal, by 0.3 to 0.5 eV for each Cu atom in our tests against measurement. So it makes the real CuCl, CuBr and CuI unstable, and halides with less Cu too stable.", "r²SCAN+rVV10 puts Cu's and Ag's filled d levels too high, so such a compound's gap is typically 0.6 to 1.1 eV too narrow, and can close."], "values": {"electronic_permittivity": 3.06, "refractive_index": 1.75, "principal_refractive_indices": [1.663, 1.699, 1.877], "birefringence": 0.214, "reflectance_below_the_gap": 0.074, "electronic_polarisability_Å3_per_formula_unit": 23.2, "electronic_permittivity_tensor": [[3.42, 0.04, 0.23], [0.04, 2.77, 0.02], [0.23, 0.02, 2.99]], "born_charges_e": [{"site": "N1", "mean": -0.55, "tensor": [[-0.6, 0.02, 0.02], [0.01, -0.55, -0.01], [0.04, -0.01, -0.5]]}, {"site": "N2", "mean": -0.88, "tensor": [[-1.61, 0.1, -0.5], [-0.3, -0.38, -0.17], [-0.42, -0.01, -0.66]]}, {"site": "H1", "mean": 0.1, "tensor": [[0.17, -0.11, -0.02], [-0.07, 0.06, 0.01], [0, -0.03, 0.08]]}, {"site": "H2", "mean": 0.1, "tensor": [[0.13, 0.08, 0], [0.02, 0.06, 0.01], [-0.02, 0.02, 0.12]]}, {"site": "H3", "mean": 0.09, "tensor": [[0.12, 0, 0.06], [0, 0.1, 0.01], [0.01, 0, 0.04]]}, {"site": "H4", "mean": 0.08, "tensor": [[0.01, 0.06, -0.02], [0.06, 0.2, -0.04], [0.03, -0.03, 0.03]]}, {"site": "H5", "mean": 0.1, "tensor": [[0.05, 0.06, 0.01], [0.03, 0.07, -0.06], [-0.04, -0.07, 0.18]]}, {"site": "H6", "mean": 0.08, "tensor": [[0.06, -0.01, -0.04], [-0.04, 0.06, -0.04], [0, -0.02, 0.11]]}, {"site": "H7", "mean": 0.08, "tensor": [[0.07, -0.02, 0.09], [0.01, 0.14, 0.02], [0.05, 0.07, 0.04]]}, {"site": "H8", "mean": 0.08, "tensor": [[0.07, 0, -0.06], [0.04, 0.08, 0.04], [-0.02, 0.02, 0.1]]}, {"site": "H9", "mean": 0.09, "tensor": [[0.05, -0.01, 0.01], [0.01, 0.15, 0.02], [0.03, 0.09, 0.07]]}, {"site": "H10", "mean": 0.09, "tensor": [[0.05, 0.03, 0], [0, 0.12, -0.02], [0.02, -0.09, 0.09]]}, {"site": "H11", "mean": 0.09, "tensor": [[0.05, -0.04, -0.02], [-0.04, 0.13, 0.09], [-0.03, 0.01, 0.1]]}, {"site": "H12", "mean": 0.08, "tensor": [[0.11, 0.03, 0], [-0.01, 0.06, -0.03], [-0.01, 0.02, 0.08]]}, {"site": "Cu", "mean": 0.73, "tensor": [[0.67, 0.28, 0.16], [0.15, 0.49, 0.1], [0.15, 0.14, 1.03]]}, {"site": "C1", "mean": 0.72, "tensor": [[2.16, -0.38, 1.05], [0.29, -0.19, 0.18], [0.77, -0.05, 0.2]]}, {"site": "C2", "mean": 0.18, "tensor": [[0.19, 0.28, 0.06], [0.33, 0.39, 0.04], [0.04, 0.05, -0.04]]}, {"site": "C3", "mean": 0.2, "tensor": [[0.2, -0.28, 0], [-0.32, 0.37, -0.02], [0.02, -0.04, 0.03]]}, {"site": "C4", "mean": 0.18, "tensor": [[0.24, -0.01, -0.26], [0.01, -0.08, -0.01], [-0.29, 0, 0.36]]}, {"site": "C5", "mean": 0.21, "tensor": [[0.21, -0.06, 0.19], [0, 0.05, -0.03], [0.23, -0.03, 0.39]]}, {"site": "S", "mean": -0.77, "tensor": [[-1.44, 0.03, -0.54], [-0.14, -0.31, -0.05], [-0.34, -0.01, -0.56]]}, {"site": "I", "mean": -1.08, "tensor": [[-0.95, -0.05, -0.19], [-0.01, -1.0, -0.04], [-0.19, -0.04, -1.29]]}]}, "structure": {"cell": {"a": 5.83, "b": 7.523, "c": 11.265, "alpha": 103.65, "beta": 94.93, "gamma": 89.76}, "sites": [["N", "2i", 0.0206, 0.3124, 0.1802], ["N", "2i", 0.1046, 0.2019, 0.5711], ["H", "2i", 0.0109, 0.969, 0.8256], ["H", "2i", 0.029, 0.4075, 0.8147], ["H", "2i", 0.0589, 0.2531, -0.0095], ["H", "2i", 0.0612, 0.3789, 0.3736], ["H", "2i", 0.2312, 0.8299, 0.7531], ["H", "2i", 0.231, 0.88, 0.9164], ["H", "2i", 0.2406, 0.5105, 0.7468], ["H", "2i", 0.241, 0.5622, 0.9103], ["H", "2i", 0.272, 0.4065, 0.0848], ["H", "2i", 0.2804, 0.1671, 0.0811], ["H", "2i", 0.2793, 0.4701, 0.3017], ["H", "2i", 0.2734, 0.2305, 0.3], ["Cu", "2i", 0.4057, 0.1073, 0.5977], ["C", "2i", 0.088, 0.7919, 0.467], ["C", "2i", 0.1243, 0.8547, 0.8297], ["C", "2i", 0.1343, 0.5299, 0.8235], ["C", "2i", 0.1696, 0.2825, 0.076], ["C", "2i", 0.1705, 0.3512, 0.298], ["S", "2i", 0.3566, 0.7818, 0.5235], ["I", "2i", 0.4166, 0.8146, 0.1743]], "relaxed_in": "r²SCAN+rVV10", "starting_structure": "a measured one from the Crystallography Open Database"}, "ground_state": {"method": "r²SCAN+rVV10", "program": "dft", "energy_above_hull_meV_per_atom": 159, "magnetic_order": "none"}, "notes_on_the_results": {"notes": ["The field's k-mesh was a little too coarse. So the response is corrected by two thirds of the change that r²SCAN shows from that mesh to a converged one, since HSE06's electronic permittivity changed by about that share in our tests. Uncorrected, its mean is 3.04.", "The remaining notes are on the crystal's structure and ground state.", "Its volume ends 7% smaller than in the measured structure from which it began. The calculation leaves out thermal and zero-point expansion."]}, "run_times": {"this_property": ["HSE06 single point (44 atoms, 8 k-points): 1.9 min on 16 vCPUs (AMD EPYC).", "HSE06 DFPT permittivity and Born charges with their ground state (44 atoms, 8 k-points): 22 min on 16 vCPUs (AMD EPYC).", "r²SCAN DFPT permittivity and Born charges with their ground state, 2 runs (44 atoms): 2.1 min (8 k-points) and 13 min (24 k-points, 192-point k-mesh for the field's response in a reduced basis) on 16 vCPUs (AMD EPYC).", "Together these used 10 vCPU-hours."]}}